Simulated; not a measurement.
{"formula": "La2RuPt3Ge4", "space_group": "P-4m2", "property": "relaxed structure and formation energy", "method": {"name": "r²SCAN", "program": "dft", "known_error": "On alloys and other crystals with few anions or none in our tests, it missed measured formation enthalpies by 0.05 eV per atom and volumes by 1.5% on average. Its competing phases and elements may have used any of our builds. Put on one zero, their energies agreed within 0.13 meV per atom in nine of ten, but about one magnetic run in fifty ended in another state."}, "notes": ["A learned potential took the relaxation's first steps, and DFT finished it. No distortion of lower symmetry was looked for, except any that an order of spins or orbitals brings, so the crystal may be unstable against one.", "The values with spin–orbit coupling rest on a further run, with no atom moved. All the others leave it out.", "The hull is built from a list of measured and predicted phases of these elements, in the same method. Most of those were relaxed by a learned potential and then loosely by DFT, which in a few left the potential's cell as it was.", "In our tests the cohesive energies of 22 transition metals missed by 0.4 eV per atom on average, and a compound carries its elements' errors in proportion.", "The states at the Fermi level are averaged over about 0.1 eV.", "A label such as Pt1 counts that element's sites, in the structure's order.", "The formation energy is relative to double hcp La, hcp Ru, fcc Pt and diamond Ge.", "Our list of phases has no other structure of this formula, so none was compared."], "values": {"formation_energy_eV_per_atom": -0.978, "energy_above_hull_meV_per_atom": 0, "cohesive_energy_eV_per_atom": 5.65, "band_gap_eV": 0.0, "states_at_fermi_level_per_eV_per_atom": 0.36, "unenhanced_sommerfeld_coefficient_mJ_per_K2_per_mol_of_atoms": 0.85, "density_g_per_cm3": 10.9, "volume_Å3_per_atom": 19.12, "magnetic_order": "none", "formation_energy_with_spin_orbit_eV_per_atom": -0.969, "band_gap_with_spin_orbit_eV": 0.0, "states_at_fermi_level_with_spin_orbit_per_eV_per_atom": 0.36, "dimensions_of_bonding": 3, "is_polar": false, "nearest_neighbours_Å": {"Pt–Ge": 2.52, "Ru–Ge": 2.52, "La–Pt": 3.28}, "neighbours": {"La": "6 Pt (4 at 3.28 and 2 at 3.40 Å), 8 Ge at 3.32 Å and 2 Ru at 3.40 Å [1 more Ge at 3.94 Å]", "Ru": "4 Ge at 2.52 Å, 4 Pt at 3.05 Å and 4 La at 3.40 Å", "Pt1": "4 Ge at 2.52 Å, 4 Ru at 3.05 Å and 4 La at 3.40 Å", "Pt2": "5 Ge at 2.52 Å and 4 La at 3.28 Å", "Ge1 and Ge2": "4 Pt at 2.52 Å, 4 Ge at 3.05 Å and 4 La at 3.32 Å", "Ge3": "3 Pt at 2.52 Å, 2 Ru at 2.52 Å and 4 La at 3.32 Å [1 more La at 3.94 Å]"}, "lowest_mixture_of_other_formulas": [{"formula": "LaPt2Ge2", "space_group": "P2_1/c", "share_of_atoms": 0.5, "formation_energy_eV_per_atom": -1.045, "structure_is_from": "the Materials Project"}, {"formula": "LaRuPtGe2", "space_group": "P4/nmm", "share_of_atoms": 0.5, "formation_energy_eV_per_atom": -0.894, "structure_is_by_analogy": true}], "energy_above_that_mixture_meV_per_atom": -8}, "structure": {"cell": {"a": 4.31, "c": 10.292}, "sites": [["La", "2g", 0, 0.5, 0.2551], ["Ru", "1a", 0, 0, 0], ["Pt", "1b", 0.5, 0.5, 0], ["Pt", "2g", 0, 0.5, 0.6276], ["Ge", "1c", 0.5, 0.5, 0.5], ["Ge", "1d", 0, 0, 0.5], ["Ge", "2g", 0, 0.5, 0.8726]], "relaxed_in": "r²SCAN", "before_relaxation": {"source": "a calculated one from the Alexandria database", "space_group": "P-4m2", "cell": {"a": 4.329, "c": 10.389}, "sites": [["La", "2g", 0, 0.5, 0.2546], ["Ru", "1a", 0, 0, 0], ["Pt", "1b", 0.5, 0.5, 0], ["Pt", "2g", 0, 0.5, 0.6307], ["Ge", "1c", 0.5, 0.5, 0.5], ["Ge", "1d", 0, 0, 0.5], ["Ge", "2g", 0, 0.5, 0.8726]]}}, "notes_on_the_results": {"notes": ["The relaxed crystal is itself among the listed phases, one from Alexandria.", "No lower state came from starting with parallel or opposed spins."]}, "run_times": {"relaxation_and_ground_state": ["The learned potential PET-MAD, first guess at the structure, which DFT may not use (10 atoms): 18 s on 4 vCPUs (AMD EPYC).", "r²SCAN single point, 9 runs (10 atoms): from 11 s (200 k-points, light settings) to 30 s (486 k-points) on 4 vCPUs (AMD EPYC), summing to 2.8 min.", "r²SCAN single point, 3 runs (20 atoms, spin-polarised, light settings): from 19 s (100 k-points) to 28 s (128 k-points) on 16 vCPUs (AMD EPYC), summing to 71 s.", "r²SCAN relaxation (10 atoms, 196 k-points, 5 steps): 38 s on 4 vCPUs (AMD EPYC).", "r²SCAN relaxation (10 atoms, 486 k-points, 5 steps): 18 s on 16 vCPUs (AMD EPYC).", "r²SCAN single point with band energies (10 atoms, 256 k-points, bands at 126 k-points): 14 s on 16 vCPUs (AMD EPYC).", "r²SCAN single point with density of states (10 atoms, 147 k-points, 1,176-point k-mesh for the density of states): 12 s on 16 vCPUs (AMD EPYC).", "r²SCAN+SOC single point with density of states (10 atoms, 147 k-points, 1,176-point k-mesh for the density of states): 39 s on 16 vCPUs (AMD EPYC).", "Together these used 56 vCPU-minutes."]}}